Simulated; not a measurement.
{"material": "amorphous SiO₂/largely crystalline HfO₂ with an oxide layer of 50% Cs and 50% Sc", "family": "dipole layers between amorphous silica and largely crystalline hafnia", "design": {"dopant": "Cs", "codopant": "Sc", "share": 50}, "added_cations_1e14_per_cm2": {"Cs": 3.63, "Sc": 3.63}, "method": "Learned potentials made this structure. NEP89 quenched the two films, and PET-MAD relaxed them, and then, with every mass set to 25 u, melted the middle of the stack at 5000 K, held it at 3200 K for 4.5 ps, cooled it to 1400 K in 9 ps and then to 100 K, and relaxed it. r²SCAN at 500 eV (PAW, Γ point, dipole correction) then relaxed it for up to 12 steps, towards 0.12 eV/Å. Atoms tagged 0 stayed where the potentials put them, and those tagged 2 moved as one body. The undoped stacks' and crystalline oxides' values were calculated beforehand in the DFT code, with the same PAW files. A threshold shift is the vacuum step of a blank, which is the same stack with a layer of HfO₂, less this stack's.", "check_against_measurements": "This method missed its check: for six elements, differences between mean shifts were 0.32 V off, where 0.25 was allowed and predicting no change gives 0.44. That supports a large change's direction, and not its size. The other quantities are unchecked. No measured shift was compared for Cs. Measured with Sc alone, in other stacks: −0.05 V for a whole film of its oxide, with fixed charge taken out (Adachi et al., ECS Transactions 11(4), 157, 2007).", "limits": "There is no silicon channel, gate metal or fixed charge, and the layer was put at the interface by hand. The potentials have no explicit long-range electrostatics. PET-MAD's energies favour large dipoles more than r²SCAN's do, so it probably exaggerates differences between layers. The slab's free faces can set its gap. The melt's height is fixed by an assumed volume for each oxide, which the added thickness mostly repeats.", "note": "This is one small glass. Its step scatters from glass to glass by 0.6 to 1.2 V, depending on the layer, so only the mean of many is a prediction. A state's shares are as the DFT code divides it among the atoms, and another division would give other shares.", "zero_of_the_shifts": "The blank only adds HfO₂ to HfO₂, which should shift nothing, yet its vacuum step lies 0.26 ± 0.05 V from that of the stack with no layer, for an unknown cause. So the zero of these shifts is unsure by about that much, and those from the blank were mostly more negative than the measured ones.", "threshold_shift_of_all_cells_V": {"mean": -1.004, "standard_error": 0.094, "cells": 127, "mean_from_the_stack_with_no_layer": -0.738}, "r2SCAN": {"vacuum_step_hafnia_less_silica_eV": -1.171, "slab_gap_eV": 4.187, "highest_filled_state_shares": {"O": 0.94, "Si": 0.0, "Hf": 0.05, "Cs": 0.0, "Sc": 0.0}, "lowest_empty_state_shares": {"O": 0.39, "Si": 0.0, "Hf": 0.61, "Cs": 0.0, "Sc": 0.0}, "threshold_shift_V": -0.687, "largest_force_left_eV_per_angstrom": 0.106, "dopants": {"Cs": {"effective_coordination_number": 6.03, "oxygen_bond_angstrom": 3.095, "share_of_its_oxygens_on_Si": 0.67, "share_of_its_oxygens_on_Hf": 0.33}, "Sc": {"effective_coordination_number": 4.02, "oxygen_bond_angstrom": 2.023, "share_of_its_oxygens_on_Si": 0.62, "share_of_its_oxygens_on_Hf": 0.44}}, "Si_O_Si_bridges": 43, "oxygens_on_one_Si": 10, "O_O_bonds": 0}, "structure_from_the_learned_potentials": {"cell_angstrom": [10.5, 10.5, 30.0], "elements": "O O Si O Si O O O O O Si Si O O O O O O O Si O O Si O O O O O Si O O O O Si O Si O Si O O Si O O O Si O O O Si O Si Si Si Si Si O O O O O O O O O Si Si Si Si O Si O Si Hf O O O Hf Hf O O O O O O Hf Hf O O O O O O O O O O O O O O O Hf Hf O O Hf Hf O O Hf Hf O O O Hf O O Hf Hf Hf O Hf O O O O O Hf O O Hf Hf O Hf O O O O Hf Hf O O Hf Hf Cs Sc Sc O O Sc Cs O O Cs O Cs O O Sc O", "tags": "0001001101111000001110110011010100000101011001001011111111001111100000001122122121212221211112212222221121111222212211221121211222112111121211121111111111111111", "positions_angstrom": [[3.497, 2.172, 6.45], [4.709, 10.22, 8.777], [0.591, 2.062, 8.812], [7.49, 2.601, 9.622], [2.102, 1.363, 6.46], [1.678, 7.81, 5.352], [0.814, 2.197, 10.433], [2.754, 3.841, 11.162], [9.574, 1.588, 8.468], [8.836, 0.514, 10.648], [6.687, 3.961, 9.921], [8.785, 5.371, 11.685], [5.32, 3.75, 10.816], [1.025, 2.388, 5.794], [9.637, 4.157, 6.543], [4.038, 8.484, 6.004], [7.383, 0.137, 8.419], [5.687, 0.768, 6.61], [4.691, 8.617, 10.766], [4.148, 4.612, 11.517], [9.872, 5.99, 10.586], [10.448, 8.305, 9.085], [4.601, 1.016, 9.734], [7.469, 4.988, 10.883], [1.365, 6.654, 7.733], [8.922, 6.267, 8.163], [8.132, 7.887, 10.361], [2.308, 7.767, 10.017], [2.509, 8.99, 6.11], [0.556, 10.18, 12.27], [2.26, 10.498, 5.585], [3.083, 1.232, 10.173], [4.19, 7.248, 8.381], [8.236, 1.189, 9.287], [9.948, 6.637, 5.817], [6.011, 10.142, 7.751], [7.526, 5.428, 6.123], [3.911, 7.447, 9.984], [5.747, 3.474, 6.525], [4.934, 10.315, 13.142], [4.978, 2.168, 7.064], [8.499, 6.676, 12.641], [9.227, 4.073, 12.534], [4.911, 2.234, 8.707], [9.001, 5.64, 6.672], [6.332, 8.124, 12.584], [5.216, 6.1, 6.485], [1.629, 1.094, 8.008], [8.457, 2.833, 13.402], [0.963, 3.523, 8.172], [4.86, 8.856, 12.399], [9.329, 7.133, 9.49], [4.416, 4.109, 14.758], [2.287, 2.253, 11.14], [7.857, 8.054, 11.998], [4.102, 6.086, 10.869], [4.373, 4.594, 13.144], [9.269, 1.437, 13.087], [6.573, 4.87, 8.578], [2.074, 9.091, 7.663], [2.412, 0.021, 15.069], [5.602, 1.018, 10.95], [6.899, 2.551, 13.079], [2.858, 0.316, 19.212], [9.528, 0.16, 12.091], [6.244, 4.941, 6.971], [4.938, 7.596, 7.012], [1.471, 7.997, 8.658], [6.199, 8.6, 7.285], [1.042, 6.544, 6.134], [1.518, 5.007, 5.85], [0.704, 3.779, 6.569], [0.971, 1.143, 19.093], [7.734, 1.911, 17.314], [6.383, 6.492, 22.833], [9.883, 3.969, 22.643], [6.157, 3.882, 20.471], [8.133, 5.376, 23.125], [8.129, 9.256, 24.579], [8.185, 10.152, 20.924], [6.383, 3.967, 22.641], [2.241, 8.086, 18.699], [2.882, 6.491, 22.834], [9.829, 7.472, 19.159], [4.632, 5.377, 23.125], [1.131, 0.129, 23.111], [8.136, 6.817, 24.645], [9.562, 2.181, 19.614], [9.882, 1.248, 22.825], [7.34, 7.487, 19.85], [1.164, 7.882, 20.961], [9.885, 10.287, 18.788], [4.246, 2.708, 17.691], [4.63, 9.256, 24.583], [4.632, 6.816, 24.648], [1.191, 5.206, 21.046], [6.38, 9.22, 22.629], [4.631, 4.003, 24.594], [9.883, 6.494, 22.823], [4.63, 1.561, 24.639], [9.883, 9.223, 22.627], [6.383, 7.966, 24.215], [2.864, 9.099, 20.399], [6.394, 10.158, 18.873], [2.882, 9.217, 22.629], [8.298, 5.995, 18.951], [10.122, 3.809, 20.54], [6.681, 2.053, 19.884], [3.298, 4.814, 15.692], [1.131, 5.377, 23.124], [9.883, 7.964, 24.21], [1.133, 4.003, 24.596], [1.132, 1.56, 24.642], [4.495, 7.992, 20.299], [2.882, 7.966, 24.216], [2.881, 1.244, 22.823], [1.527, 1.779, 17.302], [4.796, 1.069, 19.055], [9.882, 2.71, 24.223], [6.382, 2.709, 24.221], [4.245, 2.473, 14.695], [3.222, 1.41, 16.252], [8.131, 4.003, 24.597], [6.227, 4.77, 18.666], [2.88, 3.967, 22.64], [4.679, 10.479, 20.95], [4.497, 0.264, 17.118], [4.63, 0.128, 23.109], [1.127, 6.816, 24.645], [6.382, 1.244, 22.827], [9.941, 9.082, 20.469], [2.965, 4.093, 20.521], [8.132, 1.561, 24.643], [6.201, 8.94, 20.507], [1.418, 2.753, 20.264], [10.199, 5.011, 18.984], [0.972, 10.426, 20.913], [1.131, 9.255, 24.581], [1.173, 6.606, 19.42], [8.132, 0.13, 23.11], [8.299, 5.42, 17.087], [4.647, 5.152, 21.068], [8.071, 0.933, 18.966], [2.882, 2.71, 24.219], [0.484, 4.317, 16.199], [4.393, 4.594, 17.545], [7.461, 3.752, 16.489], [5.729, 4.446, 15.672], [8.603, 9.362, 12.595], [2.374, 10.261, 13.201], [1.346, 6.554, 12.805], [4.367, 2.732, 20.284], [8.605, 3.266, 14.932], [7.26, 10.315, 15.3], [3.441, 8.383, 13.025], [3.816, 8.099, 16.331], [2.708, 1.695, 12.589], [8.154, 4.764, 20.735], [5.154, 1.744, 12.728], [2.788, 5.192, 18.807]]}, "structure_after_r2SCAN": {"cell_angstrom": [10.5, 10.5, 30.0], "elements": "O O Si O Si O O O O O Si Si O O O O O O O Si O O Si O O O O O Si O O O O Si O Si O Si O O Si O O O Si O O O Si O Si Si Si Si Si O O O O O O O O O Si Si Si Si O Si O Si Hf O O O Hf Hf O O O O O O Hf Hf O O O O O O O O O O O O O O O Hf Hf O O Hf Hf O O Hf Hf O O O Hf O O Hf Hf Hf O Hf O O O O O Hf O O Hf Hf O Hf O O O O Hf Hf O O Hf Hf Cs Sc Sc O O Sc Cs O O Cs O Cs O O Sc O", "tags": "0001001101111000001110110011010100000101011001001011111111001111100000001122122121212221211112212222221121111222212211221121211222112111121211121111111111111111", "positions_angstrom": [[3.497, 2.172, 6.45], [4.709, 10.22, 8.777], [0.591, 2.062, 8.812], [7.517, 2.607, 9.603], [2.102, 1.363, 6.46], [1.678, 7.81, 5.352], [0.834, 2.177, 10.424], [2.797, 3.788, 11.136], [9.574, 1.588, 8.468], [8.83, 0.473, 10.628], [6.728, 3.964, 9.91], [8.878, 5.313, 11.636], [5.363, 3.726, 10.779], [1.025, 2.388, 5.794], [9.637, 4.157, 6.543], [4.038, 8.484, 6.004], [7.383, 0.137, 8.419], [5.687, 0.768, 6.61], [4.784, 8.559, 10.729], [4.18, 4.584, 11.446], [9.944, 5.96, 10.54], [10.448, 8.305, 9.085], [4.615, 1.012, 9.723], [7.526, 4.971, 10.873], [1.365, 6.654, 7.733], [8.922, 6.267, 8.163], [8.154, 7.826, 10.364], [2.327, 7.798, 10.013], [2.509, 8.99, 6.11], [0.606, 10.077, 12.127], [2.26, 10.498, 5.585], [3.107, 1.176, 10.208], [4.19, 7.248, 8.381], [8.236, 1.189, 9.287], [9.948, 6.637, 5.817], [6.011, 10.142, 7.751], [7.526, 5.428, 6.123], [3.919, 7.435, 9.971], [5.747, 3.474, 6.525], [5.02, 10.233, 13.062], [4.978, 2.168, 7.064], [8.594, 6.593, 12.629], [9.368, 3.982, 12.4], [4.911, 2.234, 8.707], [9.001, 5.64, 6.672], [6.395, 8.007, 12.58], [5.216, 6.1, 6.485], [1.629, 1.094, 8.008], [8.594, 2.766, 13.296], [0.963, 3.523, 8.172], [4.942, 8.762, 12.361], [9.358, 7.114, 9.485], [4.563, 4.091, 14.616], [2.298, 2.214, 11.149], [7.922, 7.965, 12.001], [4.089, 6.046, 10.795], [4.452, 4.638, 13.052], [9.396, 1.355, 13.038], [6.573, 4.87, 8.578], [2.074, 9.091, 7.663], [2.562, -0.08, 14.918], [5.665, 0.997, 10.889], [7.047, 2.504, 12.931], [3.126, 0.25, 18.956], [9.58, 0.079, 12.027], [6.244, 4.941, 6.971], [4.938, 7.596, 7.012], [1.471, 7.997, 8.658], [6.199, 8.6, 7.285], [1.042, 6.544, 6.134], [1.518, 5.007, 5.85], [0.704, 3.779, 6.569], [1.229, 1.07, 18.866], [7.918, 1.909, 17.154], [6.652, 6.41, 22.57], [10.152, 3.886, 22.38], [6.436, 3.806, 20.221], [8.402, 5.294, 22.862], [8.398, 9.173, 24.316], [8.453, 10.074, 20.67], [6.652, 3.885, 22.378], [2.504, 8.024, 18.426], [3.152, 6.409, 22.571], [10.094, 7.415, 18.917], [4.901, 5.295, 22.862], [1.4, 0.047, 22.848], [8.405, 6.734, 24.382], [9.845, 2.128, 19.35], [10.151, 1.166, 22.562], [7.574, 7.432, 19.54], [1.451, 7.807, 20.7], [10.144, 10.218, 18.548], [4.45, 2.623, 17.444], [4.899, 9.174, 24.32], [4.902, 6.734, 24.385], [1.451, 5.139, 20.785], [6.649, 9.137, 22.366], [4.9, 3.92, 24.331], [10.152, 6.412, 22.56], [4.899, 1.478, 24.376], [10.152, 9.14, 22.364], [6.652, 7.884, 23.952], [3.141, 9.026, 20.132], [6.672, 10.098, 18.603], [3.152, 9.135, 22.366], [8.583, 5.961, 18.694], [10.392, 3.754, 20.279], [6.962, 1.96, 19.731], [3.452, 4.762, 15.572], [1.4, 5.294, 22.861], [10.152, 7.882, 23.947], [1.402, 3.921, 24.333], [1.401, 1.478, 24.378], [4.77, 7.929, 20.05], [3.152, 7.883, 23.953], [3.15, 1.161, 22.56], [1.745, 1.7, 17.074], [5.063, 0.998, 18.79], [10.151, 2.628, 23.96], [6.651, 2.627, 23.958], [4.41, 2.453, 14.516], [3.428, 1.318, 16.044], [8.4, 3.92, 24.334], [6.514, 4.607, 18.362], [3.15, 3.885, 22.377], [4.95, 10.414, 20.681], [4.752, 0.184, 16.86], [4.9, 0.045, 22.846], [1.396, 6.733, 24.382], [6.651, 1.162, 22.564], [10.213, 9.02, 20.216], [3.226, 4.011, 20.287], [8.401, 1.478, 24.38], [6.472, 8.888, 20.243], [1.683, 2.685, 20.019], [10.462, 4.946, 18.715], [1.248, 10.347, 20.659], [1.4, 9.173, 24.318], [1.444, 6.545, 19.159], [8.401, 0.048, 22.847], [8.525, 5.471, 16.825], [4.921, 5.071, 20.8], [8.333, 0.891, 18.757], [3.151, 2.627, 23.956], [0.651, 4.158, 15.992], [4.599, 4.524, 17.366], [7.611, 3.769, 16.366], [5.898, 4.43, 15.48], [8.658, 9.292, 12.567], [2.432, 10.176, 13.063], [1.437, 6.393, 12.822], [4.642, 2.683, 19.982], [8.73, 3.237, 14.806], [7.475, 10.165, 15.331], [3.516, 8.28, 12.954], [4.078, 8.009, 16.055], [2.671, 1.661, 12.603], [8.421, 4.716, 20.479], [5.308, 1.667, 12.683], [3.04, 5.124, 18.588]]}, "run_times": ["melt and quench of 2 cells with the learned potential PET-MAD, 64 runs (160 atoms): 2,066 to 4,854 s each on 4 vCPUs (AMD EPYC, Intel Xeon).", "r²SCAN relaxation, 127 runs (160 atoms): 124 to 1,353 s each on 16 vCPUs (AMD EPYC, Intel Xeon).", "HSE06 single point, 4 runs (160 atoms): 469 to 1,361 s each on 16 vCPUs (AMD EPYC, Intel Xeon)."]}